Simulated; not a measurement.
{"formula": "Li2MnUSe4", "space_group": "P2/m", "property": "relaxed structure and formation energy", "method": {"name": "r²SCAN", "program": "dft", "known_error": "On compounds of Pa to Cm in our tests, with or without rVV10, it missed over 50 measured formation enthalpies by 0.07 to 0.08 eV per atom and 147 volumes by 2.2% on average. Its competing phases and elements may have used any of our builds. Put on one zero, their energies agreed within 0.13 meV per atom in nine of ten, but about one magnetic run in fifty ended in another state."}, "notes": ["A learned potential took the relaxation's first steps, and DFT finished it. No distortion of lower symmetry was looked for, except any that an order of spins or orbitals brings, so the crystal may be unstable against one.", "The hull is built from a list of measured and predicted phases of these elements, in the same method. Most of those were relaxed by a learned potential and then loosely by DFT, which in a few left the potential's cell as it was.", "In our tests the cohesive energies of 22 transition metals missed by 0.4 eV per atom on average, and a compound carries its elements' errors in proportion.", "In our tests the cohesive energies of Th to Cm missed by up to 1 eV per atom.", "A label such as Li1 counts that element's sites, in the structure's order.", "Our list of phases has no other structure of this formula, so none was compared.", "A partly filled 5f shell has several states in r²SCAN, and a calculation can end in one that is up to 0.1 eV per atom above the lowest, with another gap and another ranking of the magnetic orders.", "The moments on uranium are the spins alone, without the orbital moment, which opposes the spin and is usually as large or larger. The real moments on uranium, and their order, may be quite different, or they may vanish.", "Uranium has no stable isotope, so this crystal is radioactive.", "r²SCAN can choose the wrong magnetic order, or give one to a crystal that really has none."], "structure": {"cell": {"a": 6.764, "b": 4.028, "c": 6.842, "beta": 108.97}, "sites": [["Li", "1a", 0, 0, 0], ["Li", "1e", 0.5, 0.5, 0], ["Mn", "1f", 0, 0.5, 0.5], ["U", "1g", 0.5, 0, 0.5], ["Se", "2m", 0.2375, 0, 0.7392], ["Se", "2n", 0.2424, 0.5, 0.2442]], "relaxed_in": "r²SCAN", "before_relaxation": {"source": "a calculated one from the Alexandria database", "space_group": "P2/m", "cell": {"a": 6.769, "b": 3.97, "c": 6.851, "beta": 109.02}, "sites": [["Li", "1a", 0, 0, 0], ["Li", "1e", 0.5, 0.5, 0], ["Mn", "1f", 0, 0.5, 0.5], ["U", "1g", 0.5, 0, 0.5], ["Se", "2m", 0.2357, 0, 0.7397], ["Se", "2n", 0.2406, 0.5, 0.2441]]}}, "values": {"formation_energy_eV_per_atom": -1.365, "energy_above_hull_meV_per_atom": 17, "cohesive_energy_eV_per_atom": 4.11, "band_gap_eV": 0.49, "gap_is_direct": false, "least_direct_gap_eV": 0.63, "density_g_per_cm3": 5.87, "volume_Å3_per_atom": 22.04, "magnetic_order": "ferromagnetic", "kind_of_order_is_decided_in_this_method": true, "net_moment_μB_per_formula_unit": 7.0, "dimensions_of_bonding": 3, "is_polar": false, "nearest_neighbours_Å": {"Li–Se": 2.76, "Mn–Se": 2.76, "U–Se": 2.78}, "neighbours": {"Li1": "6 Se (2 at 2.76 and 4 at 2.78 Å) [LiSe₆ octahedron]", "Li2": "6 Se (2 at 2.78 and 4 at 2.89 Å) [LiSe₆ octahedron]", "Mn": "6 Se at 2.76 Å [MnSe₆ octahedron, angles 86 to 94°]", "U": "6 Se (2 at 2.78 and 4 at 2.86 Å) [USe₆ octahedron]", "Se1": "2 Mn at 2.76 Å, 3 Li (1 at 2.76 and 2 at 2.89 Å) and 1 U at 2.78 Å", "Se2": "1 Mn at 2.76 Å, 3 Li at 2.78 Å and 2 U at 2.86 Å"}, "shortest_distances_of_other_pairs_Å": {"Li–Li": 3.94, "Mn–U": 3.94, "Li–Mn": 3.95, "Li–U": 3.95}, "lowest_mixture_of_other_formulas": [{"formula": "Li2USe3", "space_group": "C2/m", "share_of_atoms": 0.75, "formation_energy_eV_per_atom": -1.53, "structure_is_by_analogy": true}, {"formula": "MnSe", "space_group": "F-43m", "share_of_atoms": 0.25, "formation_energy_eV_per_atom": -0.94, "structure_is_from": "the Materials Project"}], "energy_above_that_mixture_meV_per_atom": 17}, "notes_on_the_results": {"notes": ["Through its 6 Se, Li1 shares edges with 6 Li, 4 Mn and 2 U, and corners with 6 U. Through its 6 Se, Li2 shares edges with 6 Li, 2 Mn and 4 U, and corners with 6 Mn. Through its 6 Se, Mn shares edges with 6 Li, 2 Mn and 4 U, and corners with 6 Li. Through its 6 Se, U shares edges with 6 Li, 4 Mn and 2 U, and corners with 6 Li.", "The formation energy is relative to bcc Li, antiferromagnetic δ-Mn (lower in r²SCAN than its usual form), α-U and trigonal Se.", "The MnSe in the mixture lies 40 meV per atom below its usual form, which is in space group Fm-3m (COD 1541251).", "The band gap is indirect, from the zone-boundary point k = (0.5, 0, 0) to the zone-boundary point k = (0, 0.5, 0). Both edges of the gap belong to the majority spin. The least direct gap within one spin lies at the zone-boundary point k = (0.5, 0, −0.5). r²SCAN puts the filled 5f levels of uranium too high and the empty ones too low, so the real gap may be much wider than r²SCAN's. Here k is in the reciprocal axes of the conventional cell.", "Its bands and formation energy have no values with spin–orbit coupling, since the further runs for that didn't find the crystal's gap again, even without the coupling. Those runs have no gap, with the coupling or without it."]}, "run_times": {"relaxation_and_ground_state": ["The learned potential PET-OMat, first guess at the structure, which DFT may not use (8 atoms): 6 s on 4 vCPUs (Intel Xeon).", "r²SCAN single point, 8 runs (8 atoms, spin-polarised): from 26 s (54 k-points) to 72 s (120 k-points, light settings) on 4 vCPUs (Intel Xeon), summing to 6.5 min.", "r²SCAN single point, 13 runs (spin-polarised): from 15 s (16 atoms, 60 k-points, light settings) to 66 s (8 atoms, 256 k-points) on 16 vCPUs (Intel Xeon), summing to 6.8 min.", "r²SCAN relaxation, 3 runs (spin-polarised): from 4.2 min (8 atoms, 540 k-points, 5 steps) to 17 min (16 atoms, 60 k-points, 6 steps) on 16 vCPUs (Intel Xeon), summing to 29 min.", "r²SCAN relaxation, with its SCF unconverged (16 atoms, 60 k-points, spin-polarised): 8.1 min on 16 vCPUs (Intel Xeon).", "r²SCAN single point, 2 runs (16 atoms, 120 k-points, spin-polarised): 7.3 to 7.6 min each on 16 vCPUs (Intel Xeon).", "r²SCAN single point with band energies, 2 runs (8 atoms, 240 k-points, spin-polarised): 25 s (bands at 26 k-points) and 32 s (bands at 219 k-points) on 16 vCPUs (Intel Xeon).", "r²SCAN single point with band energies (8 atoms, 72 k-points, bands at 16 k-points, spin-polarised): 32 s on 4 vCPUs (Intel Xeon).", "r²SCAN+SOC single point with band energies (8 atoms, 72 k-points, bands at 16 k-points): 20 s on 16 vCPUs (Intel Xeon).", "Together these used 16 vCPU-hours."]}}